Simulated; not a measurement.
{"formula": "Rb2K3IO6", "space_group": "C2/m", "property": "orbital make-up of the electronic states", "method": {"name": "r²SCAN, with Löwdin's projections of the states", "program": "our DFT code", "known_error": "In our tests on 61 crystals, our DFT code and VASP agreed within 0.05 eV on a centre and 1 point on a share nine times in ten, but another choice of orbitals often changes a share by 10 to 60% of itself, and typically moves a centre by 0.1 eV, or by 0.3 for an early metal's d and 0.7 for a metal's p."}, "notes": ["Our DFT code projects the states on free atoms' orbitals, made orthogonal by Löwdin's method, and our own script averages over energy, so counts and shares are approximate.", "A shell's centre is the mean energy of the middle 80% of its filled states, over all its element's atoms, and its marks are the means around their 10% and 90% points. Its count includes its share of the bonds, so a formally empty shell has one too.", "What a shell has below the lowest energy that is counted, as in the 2s bands of N, O and F, is left out, so its count can be short.", "Energies are from the valence-band top, and states are counted down to −12 eV, or −17 for Rb 4p and K 3p. A shell may have gaps between its marks, so its centre is a mean and needn't be a level. Weight in a distant band can pull a mark far out, and the centre too.", "The shares of the highest filled and the lowest empty state are means over any states that are degenerate with them. Those within 0.3 eV can differ, since a flatter band nearby can outweigh that state.", "These states are calculated without spin–orbit coupling, which would split I 5p and Rb 4p.", "The remaining notes are on the crystal's structure and ground state.", "The gap in r²SCAN is typically 20 to 30% too narrow, by our tests."], "caution": "Some of these results are doubtful; see the notes after them.", "values": {"filled_shells": {"Rb 4p": {"electrons_per_atom": 5.9, "centre_eV": -10.23, "lower_mark_eV": -10.7, "upper_mark_eV": -9.8}, "K 3p": {"electrons_per_atom": 6.0, "centre_eV": -12.32, "lower_mark_eV": -13.0, "upper_mark_eV": -11.9}, "I 5p": {"electrons_per_atom": 1.5, "centre_eV": -5.31, "lower_mark_eV": -5.4, "upper_mark_eV": -5.2}, "O 2p": {"electrons_per_atom": 5.1, "centre_eV": -1.54, "lower_mark_eV": -4.7, "upper_mark_eV": -0.1}}, "shares_within_0.3_eV_of_the_valence_band_top_percent": {"O 2p": 97, "the rest": 3}, "shares_within_0.3_eV_of_the_conduction_band_bottom_percent": {"O 2p": 28, "the rest": 72}, "shares_of_the_highest_filled_state_percent": {"O 2p": 98, "the rest": 2}, "shares_of_the_lowest_empty_state_percent": {"O 2p": 24, "the rest": 76}}, "structure": {"cell": {"a": 6.498, "b": 11.068, "c": 6.478, "beta": 112.6}, "sites": [["Rb", "4g", 0, 0.3221, 0], ["K", "2a", 0, 0, 0], ["K", "4h", 0, 0.1651, 0.5], ["I", "2d", 0, 0.5, 0.5], ["O", "4i", 0.3272, 0, 0.6799], ["O", "8j", 0.1899, 0.3776, 0.6875]], "relaxed_in": "r²SCAN", "starting_structure": "a calculated one from the Open Quantum Materials Database"}, "ground_state": {"method": "r²SCAN", "program": "our DFT code", "energy_above_hull_meV_per_atom": 0, "magnetic_order": "none"}, "notes_on_the_results": {"notes": ["The highest energy at which Rb 4p holds most of the states is −9.79 eV, with no empty range between that and the next filled states. The highest energy at which K 3p holds most of the states is −11.84 eV, and the next band begins 1.00 eV above that.", "The rest of the states lies in shells that aren't named, such as most elements' outer s, or in no orbital, as between the atoms. At the conduction-band bottom it is so large that the named shells are a poor description. Most metals' empty p shells aren't projected on, so their neighbours' counts and shares take in part of that weight."]}, "run_times": {"this_property": ["Our DFT code, r²SCAN single point with density of states (12 atoms, 5×5×5 k-mesh, 1,210-point k-mesh for the density of states): 29 s on 16 vCPUs (Intel Xeon)."]}}